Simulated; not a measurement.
{"formula": "La2Pt4AgGe3", "space_group": "P-4m2", "property": "plasma frequency and Fermi velocity", "method": {"name": "r²SCAN", "program": "The DFT code and BoltzTraP2 26.3.1", "known_error": "In our tests on 28 metals, its plasma frequencies missed the measured ones by 13% in the median and were mostly too high, most of all in the magnets Fe and FeSn, at 1.7 and 2.6 times the measured."}, "notes": ["BoltzTraP2 interpolated the bands from 252 irreducible k-points. The sums over the Fermi surface are at 300 K, without spin–orbit coupling. The plasma frequency is Drude's, unscreened. All electrons are taken to have one mean free path λ, which isn't calculated. Correlations that make electrons heavier are left out."], "structure": {"cell": {"a": 4.383, "c": 10.341}, "sites": [["La", "2g", 0, 0.5, 0.2535], ["Pt", "1a", 0, 0, 0], ["Pt", "1b", 0.5, 0.5, 0], ["Pt", "2g", 0, 0.5, 0.6418], ["Ag", "1c", 0.5, 0.5, 0.5], ["Ge", "1d", 0, 0, 0.5], ["Ge", "2g", 0, 0.5, 0.8759]], "relaxed_in": "r²SCAN", "starting_structure": "a calculated one from the Alexandria database"}, "values": {"plasma_frequency_eV": 4.19, "rms_fermi_velocity_1e5_m_per_s": 5.66, "resistivity_times_mean_free_path_1e-16_ohm_m2": 16.6, "lowest_plasma_frequency_eV": 3.04, "highest_plasma_frequency_eV": 4.66, "resistivity_times_mean_free_path_along_best_axis_1e-16_ohm_m2": 13.3, "resistivity_times_mean_free_path_along_worst_axis_1e-16_ohm_m2": 33.5}, "ground_state": {"method": "r²SCAN", "program": "dft", "energy_above_hull_meV_per_atom": 53, "magnetic_order": "none"}, "notes_on_the_results": {"notes": ["The plasma frequency is 4.66 eV in the ab plane and 3.04 along c, with a root mean square of 4.19. On their own k-mesh, these sums have 0.42 states per eV and atom at the Fermi level.", "The resistivity times λ is 13.3 × 10⁻¹⁶ Ω m² in the ab plane and 33.5 along c, with a harmonic mean of 16.6."]}, "run_times": {"this_property": ["r²SCAN single point with band energies (10 atoms, 256 k-points, bands at 50 k-points): 32 s on 4 vCPUs (AMD EPYC).", "r²SCAN single point with band energies, 4 runs (10 atoms, 256 k-points): from 14 s (bands at 115 k-points) to 40 s (bands at 320 k-points) on 16 vCPUs (AMD EPYC), summing to 1.9 min.", "BoltzTraP2, band interpolation and Boltzmann transport, 3 runs (10 atoms): from 3 s (7 bands, 50 irreducible k-points) to 4 s (8 bands, 252 irreducible k-points) on 4 vCPUs (AMD EPYC), summing to 11 s.", "Together these used 33 vCPU-minutes."]}}